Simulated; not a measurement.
{"reaction": "[RuOF₃(OH)(H₂O)] + 2 H⁺ + 2 e⁻ ⇌ [RuF₃(OH)(H₂O)₂]", "what": "Reduction of Ru(VI) with 3 × fluoride, at a net charge of 0, to Ru(IV), with a proton for each electron", "ligand": {"name": "fluoride", "as_a_neutral_molecule": "HF", "SMILES_without_its_movable_protons,_and_with_its_donors_numbered": "[F-:1]"}, "about": "An equilibrium in water at 25 °C and infinite dilution, of the sort that decides what wet etches, cleans and polishes dissolve and keep in solution. A complex here has one central atom, and is given in its lowest form found, with whatever number of bound waters that has. Ions and ligands are crossed to fill series, so many of these species would really precipitate, polymerise or react further, or form too slowly to be seen, and none of that is considered.", "series": ["Reduction of M(VI) with 3 × fluoride, at a net charge of 0, to M(IV), with a proton for each electron", "Reduction of Ru(VI) with 3 × L, at a net charge of 0, to Ru(IV), with a proton for each electron", "Reduction of Ru(VI) with n × fluoride, at a net charge of 0, to Ru(IV), with a proton for each electron", "Reduction of Ru(VI) with 3 × fluoride, at a net charge of q, to Ru(IV), with a proton for each electron"], "method": {"solvent": "There are two models of the water, both inside a continuum. The fuller one gives each solute 12 explicit outer waters, beyond any that are bound to its centre. The other has no outer waters. The continuum has no hydrogen bonds, and hydrates small or highly charged ions too weakly, so without outer waters a reaction that neutralises charge is often too favourable by many powers of ten.", "structures": "The learned potential OrbMol-v2, with a cheap continuum and corrections from DFT, searched the number of bound waters, the donors, the protons' places, the shape and the conformation. The lowest forms were then relaxed in B3LYP-D4 by PySCF, in C-PCM water with SMD's radii, with def2-SVP on H to F, def2-TZVP on heavier atoms (less the main groups' f functions), and diffuse functions on N, chalcogens and halogens. They were ranked by their free energy in ωB97M-V, the main method, less 8 kJ/mol for each bound water, which is our estimate of its gain from outer waters. The lowest was given outer waters, as were any close second and any likely form with one or two more bound waters, which may last only among outer ones. The lowest of those was then taken, by that method and the potential's vibrations, or by DFT's own where those were in doubt. It's used in every method. The model with no outer waters uses the form from which that cluster was begun, which needn't be its own lowest. Except under its clusters, a species is described below as it is with no outer waters.", "outer_waters": "The learned potential searched about 250 arrangements of the outer waters on that form, and B3LYP-D4 relaxed the whole of the likeliest cluster in which the solute keeps its protons and ligands. Its vibrations are from one-sided differences of DFT's forces, less the potential's estimate of their anharmonic error. A solute X has the chemical potential of X(H₂O)₁₂, less that of (H₂O)₁₂ at a twelfth of the liquid's concentration. One minimum so stands for the liquid's many arrangements. Bound waters may come off as it relaxes, which leaves more than 12 outer ones, and those further ones are subtracted at water's own chemical potential. The solute's conformation isn't searched again among the waters, so it may keep an inner hydrogen bond that they would really open. A free ligand, or an ion with only water's ligands, usually has the mean of two or three independent searches. Any CCSD(T) value with outer waters is ωB97M-V's, plus what CCSD(T) changes in the reaction without them, in which each proton is for this counted as H₃O⁺ less H₂O. There is none if a species has another form among the waters.", "free_energies": "All methods share the terms for nuclear motion: a rigid rotor with B3LYP-D4's unscaled harmonic vibrations, from differences of its forces, with Grimme's free-rotor entropy for modes under about 100 cm⁻¹. Small imaginary wavenumbers, which waters' nearly free turns often give, count as real. The terms include the spin's multiplicity and the symmetry number, which for a complex and its clusters is that of its donors on the nearest ideal polyhedron, halved if it's chiral and its ligand isn't. A linear complex has the whole molecule's, if that is larger. Other forms, conformers and orbital degeneracy aren't counted. Solutes are at 1 mol/L, and water is the pure liquid.", "stand_ins": "So it searched again, with a closed-shell element standing in for the centre, for the outer waters of [RuOF₃(OH)(H₂O)]. DFT relaxed both results with the real element, and the second was taken if it was clearly lower or a new form.", "energies": "Final energies are single points by PySCF, in the def2-TZVPD basis with density fitting, in SMD's continuum of water at 25 °C, with SMD18's radii for Br and I and at least 2 Å for each metal. Elements past Kr have def2's scalar-relativistic core potentials, and there is no other relativity, no spin–orbit coupling and no counterpoise correction. The second continuum is C-PCM, with 1.2 times the van der Waals radii (1.32 Å for H, and at least 2.4 Å for metals) and no surface tensions. The values in a vacuum are on the same structures. There most ions with two or more negative charges don't bind their last electrons, which only the basis holds in. ωB97M-V was repeated in def2-QZVPPD, as a check of the basis. Psi4 repeated ωB97M-V as a second code, with PCMSolver's IEF-PCM on the same spheres, in the median of five tilings. It began from PySCF's orbitals in a small basis, and took from PySCF SMD's surface tensions and any core potentials' integrals. Open shells are unrestricted. Several fillings of the centre's open shell were tried where its levels lie close.", "water": "With outer waters, a water molecule's chemical potential is the step from (H₂O)₁₂ to (H₂O)₁₃, by the means of about 16 searches of each. Without them, it's that of one molecule in the continuum, at 55.34 mol/L.", "electrons": "The electron is at the standard hydrogen electrode, with H₂ gas at 1 bar calculated in the same method.", "properties": "Charges, spins and Wiberg's bond orders are of ωB97M-V's orbitals in SMD, in intrinsic atomic orbitals that are built on the free atoms' Hartree–Fock orbitals. The frontier levels are that calculation's too, where the lowest empty one is often a diffuse state, and the dipole is about the centre of mass.", "tests": "Of 464 species that were searched again with twice the starts, 13 came out over 14 kJ/mol lower with outer waters, which is 2.5 powers of ten in a constant, and 13 as much higher. The largest fall was 25 kJ/mol. Of 925 searches of outer waters on ions that had several, 1 ended over 25 kJ/mol above their middle one, or the lower of two. Such a stray is left out, but wouldn't be noticed in a complex with a ligand, which nearly always has only one. In 189 reactions with no outer waters, ωB97M-V/def2-QZVPPD was 2.9 kJ/mol from the main method on average (4.2% of their free energies' mean size). In 189 reactions with no outer waters, ωB97M-V by Psi4 was 0.9 kJ/mol from the main method on average (1.3% of their free energies' mean size).", "runs": "The runs below include those on rival forms, whose warnings needn't apply to the forms that are used."}, "doubts": ["Some of these results are doubtful; see the notes after them."], "results": [{"model": "with 12 outer waters", "equation": "[RuOF₃(OH)(H₂O)] + 2 H⁺ + 2 e⁻ ⇌ [RuF₃(OH)(H₂O)₂]", "known_error": "Against 76 potentials that were measured, or follow from measured constants, ωB97M-V's values with 12 outer waters were 0.20 V off on average (34% of their mean size), with a mean error of +0.12. The other methods' average misses were: PBE0-D3(BJ) 0.19, r²SCAN-D4 0.31, CCSD(T) 0.08 (on 12). Between like-charged cases that differ only in the ion or the ligand, the 104 changes were off by 35% of their measured mean size, and 96% of the 83 of 0.2 V or more had the right sign. Within one oxidation state, the 46 changes were off by 14% of their measured mean size, and 100% of the 35 of 0.2 V or more had the right sign. The check of ωB97M-V, whose marks were 0.3 V, 50% and 85%, was passed. For the 4 with this case's charges, the mean error was +0.08. Too few have this ion or this ligand to give an error for those.", "scatter": "Independent searches of one solute's outer waters scatter by about 6 kJ/mol, which here is a standard deviation of about 0.04 in the value.", "standard potential against the hydrogen electrode, in V": {"ωB97M-V": 1.91, "PBE0-D3(BJ)": 1.75, "r²SCAN-D4": 1.35}, "agreement": "The 3 methods agree in sign, and span 0.56, or 29% of ωB97M-V's value. They share the structures and the model of the water, whose errors aren't in that spread."}, {"model": "with no outer waters", "equation": "[RuOF₃(OH)(H₂O)] + 2 H⁺ + 2 e⁻ ⇌ [RuF₃(OH)(H₂O)₂]", "known_error": "Against 76 potentials that were measured, or follow from measured constants, ωB97M-V's values with no outer waters were 0.47 V off on average (83% of their mean size), with a mean error of +0.43. The other methods' average misses were: PBE0-D3(BJ) 0.36, r²SCAN-D4 0.27, LC-ωPBE-D3(BJ) 0.44, CCSD(T) 0.29 (on 12). Between like-charged cases that differ only in the ion or the ligand, the 104 changes were off by 29% of their measured mean size, and 99% of the 83 of 0.2 V or more had the right sign. Within one oxidation state, the 46 changes were off by 18% of their measured mean size, and 100% of the 35 of 0.2 V or more had the right sign. The check of ωB97M-V, whose marks were 0.3 V, 50% and 85%, was missed. For the 4 with this case's charges, the mean error was +0.25. Too few have this ion or this ligand to give an error for those.", "standard potential against the hydrogen electrode, in V": {"ωB97M-V": 1.79, "PBE0-D3(BJ)": 1.64, "r²SCAN-D4": 1.23, "LC-ωPBE-D3(BJ)": 1.85}, "agreement": "The 4 methods agree in sign, and span 0.62, or 35% of ωB97M-V's value. They share the structures and the model of the water, whose errors aren't in that spread.", "in_another_continuum": {"ωB97M-V in C-PCM": 1.75}, "repeats": {"ωB97M-V": 1.792, "ωB97M-V/def2-QZVPPD": 1.756, "ωB97M-V by Psi4": 1.793}}], "change_per_unit_of_pH_V": -0.059, "free_energy's_parts_kJ_per_mol, with H₂ as the reductant": {"ωB97M-V energy in a vacuum": -312.6, "ωB97M-V SMD solvation": -87.9, "B3LYP-D4 nuclear motion, with spin and symmetry": 54.7, "total with no outer waters": -345.8, "ωB97M-V change to the model with outer waters": -23.6, "total with 12 outer waters": -369.4}, "species": [{"species": "[RuOF₃(OH)(H₂O)]", "spin": "singlet", "spins_tried": ["triplet", "singlet"], "coordination_number": 6, "shape": "distorted octahedral", "opposite_each_other": ["F and F", "F and OH", "H₂O and O"], "bonds_to_the_centre": [{"donor": "F", "B3LYP-D4_lengths_Å": [1.892, 1.897, 1.92], "ωB97M-V_bond_orders": [0.54, 0.52, 0.48]}, {"donor": "O", "B3LYP-D4_lengths_Å": [1.614], "ωB97M-V_bond_orders": [1.92]}, {"donor": "OH", "B3LYP-D4_lengths_Å": [1.855], "ωB97M-V_bond_orders": [0.82]}, {"donor": "H₂O", "B3LYP-D4_lengths_Å": [2.308], "ωB97M-V_bond_orders": [0.17]}], "ωB97M-V_charges_e": {"Ru": 2.02, "F, on average": -0.56, "O": -0.21, "H₂O": 0.13, "OH": -0.26}, "most_positive_proton": {"on": "O", "ωB97M-V_charge_e": 0.436, "B3LYP-D4_bond_length_Å": 0.973}, "ωB97M-V_levels_eV": {"highest filled": -11.489, "lowest empty": -3.037}, "ωB97M-V_dipole_D": 5.43, "ωB97M-V_SMD_solvation_energy_kJ_per_mol": -74.2, "B3LYP-D4_zero_point_energy_kJ_per_mol": 130.0, "symmetry_number": 1, "searched": {"relaxations by the learned potential": 352, "constitutions ranked by DFT": 16, "forms that DFT began to relax": 18}, "other_forms": [{"form": "[RuOF₃(OH)]", "spin": "singlet", "shape": "trigonal bipyramidal", "donors": {"F": 3, "O": 1, "OH": 1}, "free_energy_above_it_with_no_outer_waters_kJ_per_mol": {"ωB97M-V": -4.3, "PBE0-D3(BJ)": -10.1, "r²SCAN-D4": 2.0, "LC-ωPBE-D3(BJ)": -10.1}}, {"form": "[RuOF₃(OH)(H₂O)]", "spin": "triplet", "shape": "octahedral", "donors": {"F": 3, "O": 1, "H₂O": 1, "OH": 1}, "free_energy_above_it_with_no_outer_waters_kJ_per_mol": {"ωB97M-V": 19.9, "PBE0-D3(BJ)": 0.9, "r²SCAN-D4": -8.6, "LC-ωPBE-D3(BJ)": 7.5}}], "B3LYP-D4_harmonic_wavenumbers_cm⁻¹": "150 153 162 189 223 241 262 269 302 324 332 538 556 580 587 603 679 711 1043 1066 1575 3647 3730 3808", "B3LYP-D4_atoms_Å": "Ru 0.000 0.000 0.000; F 0.575 -0.961 1.531; F -0.842 0.265 -1.674; F 1.471 -0.767 -0.967; O 0.577 1.473 0.319; O -0.632 -2.151 -0.547; O -1.717 -0.046 0.701; H -1.226 -2.579 0.093; H -1.700 -0.410 1.612; H 0.134 -2.744 -0.637", "forms_compared_with_outer_waters": {"about": "Each is from its own search, and as DFT left it. Their free energies are by ωB97M-V and the learned potential's vibrations, and are unsure by about 10 kJ/mol. ", "forms": [{"form": "[RuOF₃(OH)(H₂O)]", "spin": "singlet", "shape": "octahedral", "donors": {"F": 3, "O": 1, "H₂O": 1, "OH": 1}, "free_energy_kJ_per_mol": 0}, {"form": "[RuOF₃(OH)]", "spin": "singlet", "shape": "trigonal bipyramidal", "donors": {"F": 3, "O": 1, "OH": 1}, "free_energy_kJ_per_mol": 28}]}, "its_clusters_with_outer_waters": [{"hydrogen_bonds_given_to_the_outer_waters": 3, "hydrogen_bonds_taken_from_them": 2, "ωB97M-V_charge_on_them_e": 0.24, "B3LYP-D4_bonds_to_the_centre_Å": {"F": [1.903, 1.932, 1.956], "O": [1.626], "OH": [1.836], "H₂O": [2.148]}, "ωB97M-V_chemical_potential_less_that_with_no_outer_waters_kJ_per_mol": -2.7}], "the_first_cluster's_B3LYP-D4_atoms_Å": "Ru 0.000 0.000 0.000; F -0.084 -0.733 1.785; F -0.325 0.373 -1.838; F 1.168 -1.471 -0.548; O 1.219 1.038 0.283; O -1.331 -1.639 -0.396; O -1.574 0.889 0.317; H -2.240 -1.646 0.049; H -1.917 0.828 1.279; H -0.955 -2.563 -0.285; O -2.005 -2.305 3.016; H -1.274 -1.768 2.656; H -1.763 -3.255 2.856; O -5.095 0.266 1.742; H -5.817 -0.029 2.316; H -4.697 -0.560 1.370; O -3.614 -1.839 0.848; H -4.033 -2.672 0.518; H -3.162 -2.074 1.696; O -2.645 0.990 2.686; H -2.353 0.292 3.292; H -3.587 0.767 2.473; O -5.587 -3.871 4.004; H -5.095 -3.033 4.201; H -6.417 -3.584 3.594; O -4.246 -5.475 2.286; H -4.548 -6.385 2.429; H -4.741 -4.914 2.943; O -2.174 -2.179 -3.063; H -1.856 -1.815 -2.210; H -2.949 -1.642 -3.289; O -0.697 -4.201 -0.180; H 0.165 -4.514 -0.492; H -1.364 -4.494 -0.864; O -2.657 -4.698 -1.950; H -2.576 -3.841 -2.430; H -3.417 -4.569 -1.337; O -4.638 -4.209 -0.069; H -4.562 -4.763 0.751; H -5.573 -4.234 -0.321; O -1.525 -4.886 2.392; H -2.464 -5.174 2.329; H -1.231 -4.738 1.465; O -4.132 -1.612 4.558; H -3.315 -1.801 4.036; H -4.531 -0.848 4.114"}, {"species": "[RuF₃(OH)(H₂O)₂]", "spin": "triplet", "spins_tried": ["triplet", "singlet"], "ωB97M-V_⟨S²⟩": 2.008, "coordination_number": 6, "shape": "octahedral", "opposite_each_other": ["F and F", "F and H₂O", "H₂O and OH"], "bonds_to_the_centre": [{"donor": "F", "B3LYP-D4_lengths_Å": [1.898, 1.899, 1.927], "ωB97M-V_bond_orders": [0.57, 0.57, 0.52]}, {"donor": "OH", "B3LYP-D4_lengths_Å": [1.903], "ωB97M-V_bond_orders": [0.8]}, {"donor": "H₂O", "B3LYP-D4_lengths_Å": [2.074, 2.138], "ωB97M-V_bond_orders": [0.33, 0.26]}], "ωB97M-V_charges_e": {"Ru": 1.81, "F, on average": -0.6, "H₂O, on average": 0.2, "OH": -0.41}, "ωB97M-V_spin_on_the_centre": 1.64, "most_positive_proton": {"on": "O", "ωB97M-V_charge_e": 0.454, "B3LYP-D4_bond_length_Å": 0.974}, "ωB97M-V_levels_eV": {"highest filled": -10.278, "lowest empty": -1.408}, "ωB97M-V_dipole_D": 9.96, "ωB97M-V_SMD_solvation_energy_kJ_per_mol": -162.2, "B3LYP-D4_zero_point_energy_kJ_per_mol": 186.6, "symmetry_number": 1, "searched": {"relaxations by the learned potential": 352, "constitutions ranked by DFT": 18, "forms that DFT began to relax": 20}, "other_forms": [{"form": "[RuF₃(OH)(H₂O)₂]", "spin": "singlet", "shape": "octahedral", "donors": {"F": 3, "H₂O": 2, "OH": 1}, "free_energy_above_it_with_no_outer_waters_kJ_per_mol": {"ωB97M-V": 68.2, "PBE0-D3(BJ)": 84.4, "r²SCAN-D4": 88.6, "LC-ωPBE-D3(BJ)": 85.8}}], "B3LYP-D4_harmonic_wavenumbers_cm⁻¹": "141 171 185 191 196 197 204 222 240 245 254 365 401 411 526 529 536 562 564 642 743 795 989 1590 1592 3703 3712 3719 3779 3791", "B3LYP-D4_atoms_Å": "Ru 0.000 0.000 0.000; F 0.400 -1.836 0.267; F -1.617 -0.459 -0.942; F -0.260 1.839 -0.395; O 1.720 0.520 1.036; O 1.106 -0.157 -1.823; O -0.951 0.125 1.644; H 1.697 0.352 1.995; H 2.561 0.158 0.702; H 0.579 -0.032 -2.632; H 1.879 0.428 -1.908; H -1.889 -0.087 1.484", "its_clusters_with_outer_waters": [{"hydrogen_bonds_given_to_the_outer_waters": 4, "hydrogen_bonds_taken_from_them": 5, "ωB97M-V_charge_on_them_e": 0.23, "B3LYP-D4_bonds_to_the_centre_Å": {"F": [1.892, 1.941, 1.958], "OH": [1.925], "H₂O": [2.027, 2.064]}, "ωB97M-V_chemical_potential_less_that_with_no_outer_waters_kJ_per_mol": -26.3}], "the_first_cluster's_B3LYP-D4_atoms_Å": "Ru 0.000 0.000 0.000; F 0.709 -1.800 -0.153; F -1.561 -0.540 -1.052; F -0.625 1.784 0.087; O 1.625 0.494 1.106; O 0.967 0.567 -1.733; O -0.944 -0.468 1.611; H 1.506 0.242 2.082; H 2.522 0.122 0.776; H 1.083 -0.083 -2.498; H 1.753 1.187 -1.691; H -1.758 -0.954 1.392; O 2.747 3.083 1.050; H 3.679 2.762 1.129; H 2.217 2.262 1.128; O 0.973 -0.209 3.513; H 0.993 0.581 4.116; H 0.059 -0.283 3.163; O 1.067 2.019 5.044; H 1.451 2.764 4.514; H 1.645 1.934 5.818; O 2.024 4.088 3.519; H 2.799 4.518 3.912; H 2.327 3.776 2.630; O 4.410 -2.367 2.116; H 3.449 -2.562 2.264; H 4.744 -2.067 2.974; O 3.906 -0.418 0.314; H 4.168 -1.094 0.995; H 3.730 -0.949 -0.496; O 2.897 2.369 -1.680; H 2.857 2.755 -0.775; H 3.792 2.003 -1.751; O 1.299 -1.181 -3.650; H 0.445 -1.668 -3.548; H 1.960 -1.704 -3.148; O 2.974 -2.174 -1.650; H 2.170 -2.212 -1.091; H 3.376 -3.054 -1.591; O 1.712 -2.725 2.360; H 1.493 -1.955 2.921; H 1.365 -2.477 1.482; O -1.200 -2.208 -3.159; H -1.376 -1.645 -2.373; H -1.234 -3.118 -2.829; O 5.241 1.940 0.905; H 5.748 1.771 1.714; H 4.877 1.064 0.642"}], "notes_on_the_results": {"doubts": ["[RuOF₃(OH)(H₂O)]: In a cluster with outer waters: Its closed shell is unstable: letting the spins polarise lowers PBE0's energy by 0.02 eV in a small basis, but the energies are the closed shell's."]}, "run_times": ["a search by a learned potential (OrbMol-v2, with a cheap continuum), with single points and forces by B3LYP-D4 in C-PCM water in PySCF, 4 runs (12 to 15 atoms): 121 to 758 s each on 8 vCPUs (AMD EPYC, Intel Xeon).", "relaxation of the likeliest forms by B3LYP-D4 in C-PCM water, in PySCF, 3 runs (12 to 15 atoms): 455 to 715 s each on 8 vCPUs (AMD EPYC, Intel Xeon).", "relaxation of the likeliest forms by B3LYP-D4 in C-PCM water, in PySCF, 2 runs (3 to 10 atoms): 17 to 222 s each on 4 vCPUs (AMD EPYC).", "a search by a learned potential (OrbMol-v2, with a cheap continuum), with single points by B3LYP-D4 in C-PCM water in PySCF (3 atoms): 18 s on 8 vCPUs (AMD EPYC).", "vibrations by B3LYP-D4 in C-PCM water, in PySCF, 5 runs (2 to 12 atoms): 5 to 281 s each on 4 vCPUs (AMD EPYC).", "def2-TZVPD single points in PySCF, in four functionals in SMD water, and in ωB97M-V also in C-PCM and a vacuum, 13 runs (2 to 15 atoms): 5 to 435 s each on 4 vCPUs (AMD EPYC, Intel Xeon).", "vibrations by B3LYP-D4 in C-PCM water, in PySCF, 2 runs (10 to 12 atoms): 125 to 159 s each on 16 vCPUs (AMD EPYC).", "a search of outer waters by a learned potential (OrbMol-v2, with a cheap continuum), 4 runs (43 to 48 atoms): 636 to 783 s each on 32 vCPUs (AMD EPYC).", "relaxation with outer waters by B3LYP-D4 in C-PCM water, in PySCF, 7 runs (43 to 48 atoms): 526 to 2,393 s each on 16 vCPUs (AMD EPYC, Intel Xeon).", "a search of outer waters by a learned potential (OrbMol-v2, with a cheap continuum), with a closed-shell stand-in for the centre, 3 runs (43 to 46 atoms): 673 to 1,000 s each on 32 vCPUs (AMD EPYC, Intel Xeon).", "def2-TZVPD single points in PySCF, in three functionals in SMD water, 3 runs (43 to 48 atoms): 985 to 1,213 s each on 16 vCPUs (AMD EPYC).", "vibrations with outer waters by B3LYP-D4 in C-PCM water, in PySCF, 4 runs (46 to 48 atoms): 1,205 to 1,837 s each on 32 vCPUs (AMD EPYC, Intel Xeon).", "relaxation by B3LYP-D4 in C-PCM water, in PySCF (2 atoms): 17 s on 4 vCPUs (AMD EPYC).", "ωB97M-V/def2-QZVPPD single point in SMD water, in PySCF, 4 runs (2 to 12 atoms): 5 to 224 s each on 4 vCPUs (AMD EPYC)."]}